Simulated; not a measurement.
{"formula": "LaV0.75Cr0.25O3", "space_group": "Pnma", "property": "random alloy", "of": {"alloy": "LaV1-xCrxO3", "x": 0.25}, "method": {"name": "r²SCAN+U (U = 1 eV on Cr and 1 eV on V) on a special quasirandom cell of 80 atoms, at 0 K and without the entropy of mixing; the gap is HSE06's without spin–orbit coupling, from that cell's highest filled level to its lowest empty one", "program": "The DFT code, and icet 4.0 for the arrangement", "known_error": "In our tests on 44 magnetic insulators of 3d metals, HSE06 missed the measured gap, mostly an edge of absorption, by 0.7 eV on average, and was usually too wide."}, "notes": ["The gap is that of one small arrangement, whose outermost levels may lie on a few atoms, so it can differ in a larger cell.", "In our tests two codes' mixing energies differed by up to 1.3 meV per atom, which here would be 0.03 eV in the interaction parameter.", "r²SCAN+U can choose the wrong magnetic order for an end member, or give one to a crystal that really has none.", "The cell holds only 4 Cr atoms, so it is a rough stand-in for a random alloy.", "The distances are means over each shared site's 6 nearest atoms.", "The formation energy is relative to double hcp La, Cr's fitted energy, V's fitted energy and O₂'s fitted energy."], "structure": {"cell": {"a": 5.499, "b": 7.914, "c": 5.546}, "sites": [["La", "4c", 0.0276, 0.25, 0.4961], [{"V": 0.75, "Cr": 0.25}, "4a", 0, 0, 0], ["O", "4c", 0.4872, 0.25, 0.5739], ["O", "8d", 0.219, 0.5405, 0.7194]], "relaxed_in": "r²SCAN+U", "starting_structure": "one between the relaxed LaVO3 and LaCrO3, both begun in the structure of LaVO3, which is a measured one from the Crystallography Open Database"}, "values": {"band_gap_eV": 2.7, "mixing_energy_meV_per_atom": 3.5, "interaction_parameter_eV_per_shared_site": 0.093, "formation_energy_eV_per_atom": -3.246, "net_spin_moment_μB_per_atom": null, "mean_sizes_of_spin_moments_in_atomic_spheres_μB": {"Cr": 2.39, "V": 1.49}, "density_g_per_cm3": 6.55, "volume_Å3_per_atom": 12.07, "volume_above_vegards_law_percent": 0.1, "mean_nearest_neighbour_distances_Å": {"V–O": 2.01, "Cr–O": 1.99}}, "ground_state": {"method": "r²SCAN+U", "program": "dft", "energy_above_hull_meV_per_atom": 3}, "notes_on_the_results": {"notes": ["The cell's spins were started in the antiferromagnetic order that was found for LaVO3, with its ions' orbitals filled as in the end members. No other start was tried, so a lower state may exist, and a real alloy's spins may be disordered. The mixing energy is taken from each end member's own lowest state, which for LaCrO3 is antiferromagnetic.", "The cell's net moment of 0.03 μB per atom doesn't count as a value, since it depends on how this one arrangement shares the atoms between the two directions of spin.", "The structure is the supercell's average, in LaVO3's symmetry, and the atoms lie up to 0.05 Å from its sites. A learned potential took the relaxation's first steps, and DFT finished it."]}, "run_times": {"this_property": ["r²SCAN+U single point, 10 runs (20 atoms): from 9 s (36 k-points, light settings) to 75 s (36 k-points, spin-polarised) on 4 vCPUs, summing to 5.2 min.", "r²SCAN+U single point, 17 runs (spin-polarised, light settings): from 11 s (20 atoms, 36 k-points) to 28 s (40 atoms, 16 k-points) on 16 vCPUs, summing to 5.8 min.", "r²SCAN+U search for the lowest filling of the orbitals, 3 runs (20 atoms, spin-polarised, light settings): from 95 s (12 k-points) to 5.2 min (18 k-points) on 4 vCPUs, summing to 8.9 min.", "r²SCAN+U relaxation, 4 runs (20 atoms, 36 k-points, spin-polarised): from 51 s (5 steps) to 4.1 min (14 steps) on 4 vCPUs (Intel Xeon), summing to 7.8 min.", "r²SCAN+U relaxation, 2 runs (20 atoms, 150 k-points, spin-polarised, 2 steps): 4 to 8 s each on one H100 GPU.", "r²SCAN+U single point with band energies (20 atoms, 150 k-points, bands at 144 k-points, spin-polarised): 49 s on 16 vCPUs (Intel Xeon).", "r²SCAN+U single point with band energies, 2 runs (20 atoms, 150 k-points, spin-polarised): 47 s (bands at 30 k-points) and 94 s (bands at 52 k-points) on 4 vCPUs.", "The learned potential PET-OMat, first guess at the structure, which DFT may not use (20 atoms): 8 s on 4 vCPUs (AMD EPYC).", "r²SCAN+U single point, 16 runs: from 17 s (20 atoms, 36 k-points, spin-polarised, light settings) to 57 s (40 atoms, 16 k-points, spin-polarised, light settings) on 4 vCPUs (Intel Xeon), summing to 9.2 min.", "r²SCAN+U single point, 8 runs (spin-polarised): from 7 s (20 atoms, 36 k-points, light settings) to 14 min (80 atoms, 48 k-points) on 16 vCPUs (Intel Xeon), summing to 15 min.", "r²SCAN+U relaxation, 4 runs (spin-polarised): from 14 s (20 atoms, 36 k-points, 5 steps) to 7.8 min (80 atoms, 12 k-points, 6 steps) on 16 vCPUs (Intel Xeon), summing to 8.7 min.", "r²SCAN+U single point with band energies, 5 runs (spin-polarised): from 11 s (20 atoms, 150 k-points, bands at 27 k-points) to 20 min (80 atoms, 48 k-points, bands at 37 k-points) on 16 vCPUs, summing to 37 min.", "The learned potential PET-OMat, relaxations of the shaken end members, with the choice of their supercell (80 atoms): 43 s on 4 vCPUs (AMD EPYC).", "icet and the learned potential PET-OMat, search for a special quasirandom structure, and its relaxation to start DFT from (80 atoms): 34 s on 4 vCPUs (AMD EPYC).", "HSE06 single point with band energies (80 atoms, 8 k-points, bands at 1 k-point, spin-polarised): 10 min on 32 vCPUs (Intel Xeon).", "Together these used 26 vCPU-hours and 13 s of an H100.", "Its runs, timed or not, include those on its pure end members."]}}